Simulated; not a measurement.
{"formula": "Dy3Ag4Sn4", "space_group": "Immm", "property": "phonon spectrum", "method": {"name": "harmonic phonons by finite displacements in r²SCAN", "program": "Our DFT code for the forces and phonopy 4.13 for the interpolation, with our own scripts for the force constants and sums", "known_error": "In our tests of r²SCAN, 11 of 136 crystals with a measured structure had an imaginary mode, and in 7 crystals whose lowest mode was at 20i to 73i cm⁻¹, VASP's lay within 9 cm⁻¹ of it."}, "notes": ["The electrons are smeared by 0.15 eV, which weakens any anomaly that comes from the Fermi surface.", "The zone's boundary is listed only where a wave doubles the cell.", "The k-points can move a metal's low modes far: in our tests a denser mesh raised one by half in one metal, and made a large imaginary one real in another.", "A negative frequency is an imaginary one.", "Wavevectors q are in the reciprocal axes of the conventional cell.", "Our tests of these vibrations against measurement had no crystal with a partly filled 4f shell in the core.", "The values leave out spin–orbit coupling.", "The remaining notes are on the crystal's structure and ground state.", "Dy is calculated as trivalent, with its 4f electrons held in the core, so their moment and levels are left out. Its PAW file is pslibrary's, regenerated with an added f projector that was set by agreement with VASP.", "r²SCAN puts grey tin, the reference for Sn, about 0.1 eV per atom too far below white tin, the metal (against the real difference in Mehl et al., arXiv:2010.07168). So a metal's formation energy can be about 0.1 eV too high for each Sn atom, as our fit to measured intermetallics also finds, with a wide scatter. That changes its energy above the hull only where elemental Sn is a competing phase.", "The ground state's values with spin–orbit coupling are our DFT code's without it, plus the changes that VASP finds in r²SCAN, since our DFT code can't add it with our PAW files that hold 4f electrons in the core."], "caution": "Some of these results are doubtful; see the notes after them.", "values": {"has_imaginary_modes": null, "highest_frequency_cm-1": 193, "optical_frequencies_at_gamma_cm-1": [-17, 38, 49, 51, 72, 74, 77, 82, 89, 91, 94, 95, 96, 96, 97, 101, 102, 123, 125, 127, 131, 135, 146, 146, 158, 173, 177, 179, 180, 187], "frequencies_at_zone_boundary_cm-1": {"q = (1/2, 0, 1/2)": [-19, 23, 52, 57, 67, 73, 73, 78, 81, 81, 82, 84, 86, 89, 90, 94, 98, 99, 108, 115, 118, 120, 121, 126, 143, 144, 157, 159, 170, 171, 178, 187, 193], "q = (1/2, 1/2, 0)": [28, 38, 39, 54, 58, 64, 66, 69, 70, 76, 88, 88, 88, 90, 91, 96, 104, 105, 107, 113, 114, 121, 128, 129, 141, 143, 160, 162, 169, 171, 180, 186, 191], "q = (0, 1/2, 1/2)": [32, 41, 41, 42, 49, 55, 58, 69, 69, 70, 81, 84, 84, 87, 92, 93, 94, 100, 103, 107, 113, 118, 121, 133, 139, 140, 154, 156, 170, 178, 180, 181, 181], "q = (0, 0, 1)": [34, 35, 36, 39, 44, 49, 57, 68, 76, 76, 82, 87, 88, 88, 93, 98, 98, 101, 101, 101, 103, 122, 124, 127, 142, 144, 156, 158, 174, 177, 177, 181, 186]}, "dispersion_cm-1": {"(ζ, 0, 0)": {"ζ = 0": [-17, 0, 0, 0, 38, 49, 51, 72, 74, 77, 82, 89, 91, 94, 95, 96, 96, 97, 101, 102, 123, 125, 127, 131, 135, 146, 146, 158, 173, 177, 179, 181, 187], "ζ = 1/4*": [-24, 33, 34, 51, 61, 64, 66, 70, 74, 79, 81, 88, 89, 90, 92, 93, 96, 96, 104, 111, 120, 123, 124, 131, 135, 151, 152, 153, 172, 173, 180, 180, 191], "ζ = 1/2": [-12, 17, 46, 68, 68, 70, 71, 74, 81, 81, 84, 85, 85, 90, 91, 93, 97, 99, 107, 116, 116, 120, 121, 126, 143, 145, 157, 159, 170, 171, 178, 187, 193], "ζ = 1": [34, 35, 36, 39, 44, 49, 57, 68, 76, 76, 82, 87, 88, 88, 93, 98, 98, 101, 101, 101, 103, 122, 124, 127, 142, 144, 156, 158, 174, 177, 177, 181, 186]}, "(0, ζ, 0)": {"ζ = 0": [-17, 0, 0, 0, 38, 49, 51, 72, 74, 77, 82, 89, 91, 94, 95, 96, 96, 97, 101, 102, 123, 125, 127, 131, 135, 146, 146, 158, 173, 177, 179, 181, 187], "ζ = 1/2": [27, 40, 41, 42, 49, 56, 66, 66, 69, 71, 74, 84, 84, 85, 92, 94, 95, 99, 108, 110, 113, 113, 121, 134, 138, 141, 154, 156, 170, 178, 180, 181, 181], "ζ = 1": [34, 35, 36, 39, 44, 49, 57, 68, 76, 76, 82, 87, 88, 88, 93, 98, 98, 101, 101, 101, 103, 122, 124, 127, 142, 144, 156, 158, 174, 177, 177, 181, 186]}, "(0, 0, ζ)": {"ζ = 0": [-17, 0, 0, 0, 38, 49, 51, 72, 74, 77, 82, 89, 91, 94, 95, 96, 96, 97, 101, 102, 123, 125, 127, 131, 135, 146, 146, 158, 173, 177, 179, 181, 187], "ζ = 1/2": [18, 20, 33, 37, 42, 47, 49, 59, 72, 82, 88, 88, 88, 91, 93, 97, 99, 99, 101, 104, 110, 124, 126, 128, 139, 144, 152, 158, 173, 177, 179, 180, 187], "ζ = 1": [34, 35, 36, 39, 44, 49, 57, 68, 76, 76, 82, 87, 88, 88, 93, 98, 98, 101, 101, 101, 103, 122, 124, 127, 142, 144, 156, 158, 174, 177, 177, 181, 186]}}, "density_of_states": {"bin_width_cm-1": 10, "percent_of_modes": [0, 1, 2, 4, 5, 4, 6, 8, 11, 11, 7, 6, 6, 4, 4, 6, 2, 8, 5, 1], "percent_imaginary": 0.6}, "mean_frequency_cm-1": null, "zero_point_energy_meV_per_atom": null, "vibrational_entropy_J_per_K_mol_atoms": null, "isochoric_heat_capacity_J_per_K_mol_atoms": null}, "structure": {"cell": {"a": 4.55, "b": 7.326, "c": 15.206}, "sites": [["Dy", "2a", 0, 0, 0], ["Dy", "4j", 0.5, 0, 0.3713], ["Ag", "8l", 0, 0.3019, 0.3284], ["Sn", "4h", 0, 0.1955, 0.5], ["Sn", "4i", 0, 0, 0.2144]], "relaxed_in": "r²SCAN", "starting_structure": "a calculated one from the Materials Project"}, "ground_state": {"method": "r²SCAN", "program": "our DFT code", "energy_above_hull_meV_per_atom": 9, "magnetic_order_without_4f_moments": "none"}, "notes_on_the_results": {"notes": ["The force constants are from frozen waves at 12 distinct wavevectors, on a superlattice that is at least 17 Å across. The softest waves were calculated again with more k-points. One more wave was calculated, where the interpolation was imaginary. 2 further waves were calculated apart, and the interpolation doesn't use them.", "It isn't settled whether any mode is imaginary. The lowest calculated mode is 19i cm⁻¹ at q = (1/2, 0, 1/2). That mode's stiffness is within the calculation's noise of zero. It has 55% of its kinetic energy on Ag, 35% on Sn and 10% on Dy.", "The sums over the modes don't count as values, since they need every mode to be real, which is in doubt. With every imaginary mode, which is 0.6% of all, taken as a real one of the same size, the sums over the zone give a mean frequency of 105 cm⁻¹, a zero-point energy of 19.5 meV per atom, and at 298 K an entropy of 45.1 and a heat capacity of 24.3 J/(K·mol of atoms). The lowest gap in the spectrum runs from 162 to 169 cm⁻¹.", "The dispersion's lines are in the reciprocal axes of the conventional cell, and run from Γ up to the wave that doubles the primitive cell. A point with * is interpolated, which is least sure for the lowest branches, and can make a real mode imaginary. A mode with * that lies below the lowest calculated one may be the interpolation's own error. Here the interpolation may well make the lowest modes too soft."]}, "run_times": {"this_property": ["Our DFT code, r²SCAN single point, 200 runs: from 20 s (11 atoms, 512 k-points) to 34 min (55 atoms, 192 k-points) on 16 vCPUs, summing to 29 h.", "phonopy, phonon spectrum and thermal properties from given force constants (11 atoms): 2 s on 4 vCPUs (AMD EPYC).", "phonopy, phonon density of states from given force constants (11 atoms): 3 s on 4 vCPUs (AMD EPYC).", "phonopy, phonon dispersion from given force constants (11 atoms): 2 s on 4 vCPUs (AMD EPYC).", "Together these used 465 vCPU-hours."]}}